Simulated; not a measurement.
{"formula": "TlLuBeF6", "space_group": "P2_1/m", "property": "band gap", "method": {"name": "HSE06, without phonons or spin–orbit coupling, but for the values that name the coupling", "program": "dft", "known_error": "In our tests on ten halides of Tl or Pb, HSE06 without spin–orbit coupling missed the measured gap by 0.3 eV on average, either way."}, "notes": ["HSE06's band edges were sought on its k-mesh, at points where the ground state's bands lie at or near their edges, and where its own levels pointed to a narrower gap. So a place that symmetry doesn't fix is usually taken from those bands, and is only rough.", "The change that spin–orbit coupling makes to the gap is from HSE06 made self-consistent with it.", "In our tests on five halides of Tl or Pb, HSE06's gap with the coupling was 0.4 to 1.0 eV narrower than the measured one.", "Coordinates of k are in the reciprocal axes of the conventional cell."], "structure": {"cell": {"a": 6.428, "b": 5.76, "c": 7.152, "beta": 114.15}, "sites": [["Tl", "2e", 0.0812, 0.25, 0.206], ["Lu", "2e", 0.3929, 0.25, 0.8191], ["Be", "2e", 0.7691, 0.25, 0.5366], ["F", "2e", 0.0041, 0.25, 0.7255], ["F", "2e", 0.5809, 0.25, 0.6163], ["F", "4f", 0.2476, 0.5335, 0.5977], ["F", "4f", 0.3227, 0.5015, 0.0256]], "relaxed_in": "r²SCAN", "starting_structure": "a guess, made by putting other elements into another crystal's structure, and relaxing or resizing it with learned potentials"}, "values": {"band_gap_eV": 6.65, "gap_type": "indirect", "valence_top_at": "zone-boundary point k = (0.5, 0.5, −0.5)", "conduction_bottom_at": "near k = (0, 0.42, 0.5)", "least_direct_gap_eV": 6.81, "least_direct_gap_at": "near k = (0, 0.42, 0.5)", "band_gap_with_spin_orbit_eV": 6.31, "least_direct_gap_with_spin_orbit_eV": 6.47}, "ground_state": {"method": "r²SCAN", "program": "dft", "energy_above_hull_meV_per_atom": 0, "band_gap_eV": 5.87, "band_gap_with_spin_orbit_eV": 5.47, "magnetic_order": "none"}, "run_times": {"this_property": ["HSE06 single point with band energies, 2 runs (18 atoms): 10 s (20 k-points, bands at 4 k-points) and 26 s (24 k-points, bands at 6 k-points) on 16 vCPUs.", "HSE06+SOC single point with band energies (18 atoms, 20 k-points, bands at 4 k-points): 2.2 min on 16 vCPUs (Intel Xeon).", "Together these used 46 vCPU-minutes."]}}